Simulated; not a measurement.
{"material": "ZrRhSn", "space_group": "P-62c (190)", "method": "Plane-wave PAW DFT in our DFT code, on a perfect, fully ordered crystal, which may really be disordered, or stable only at another pressure or temperature. The main method, r²SCAN, relaxed it at 0 K within its space group, and searched its primitive cell for a lower electronic or magnetic state. Its Fermi surface is in r²SCAN, PBEsol, LAK (the meta-GGA of Lebeda, Aschebrock and Kümmel), HSE06 and r²SCAN with spin–orbit coupling, all from that structure and any moments, with no further search. Spin–orbit coupling is left out unless it's named. The interpolated bands were cut into sheets at a row of energies, for a thermal mean at 295 K, and Chambers's formula was summed over the electrons' semiclassical orbits on them, without magnetic breakdown. Except in any section on phonons, the scattering isn't calculated. Every state is assumed to have either the same mean free path λ or the same relaxation time, whose size then cancels from the weak-field Hall coefficient.", "definitions": "The Hall tensor R is that of E = (R B) × J, and is negative for electrons. Its mean is a third of its trace. The Hall density is 1/|eR|, from that mean, and counts the carriers only for a single round pocket. ρλ is the resistivity times an equal path, and its mean is that of the mean conductivity. The Hall mobility is the size of the mean R over the mean resistivity, so in an anisotropic metal it mixes directions. It's left out where the anisotropy is extreme, or puts it above the mobility for every choice of axes. The ballistic conductance is per area of the named plane. x lies along a, y in the plane of a and b, and z at right angles to both.", "tests": "Our tests, as shares of a Hall tensor's largest component (or of 0.5e-10 m³/C, if that is more), for assumed scattering: in the main method, finer meshes and sheets moved about 4,000 metals' tensors at 0 K by a median 0.3%, about one in 100 by over 10%, and the worst by 56%. Our own sum over the triangles stands in for the orbits where the usual sheets failed, where ρλ differs over tenfold between directions, or where the tensors at 0 and 295 K lie very far apart. In PBEsol, VASP with BoltzTraP2 repeated 131 cells of up to 8 atoms within a median 2.5% for equal paths and 5% for equal times, though a tenth were over about 20% off, and the worst 73%. The finer settings moved the mean transverse magnetoresistance at 100 T nm by a median 0.3% of itself and up to 20%, where it's over 0.001%. HSE06's k-mesh is twice as coarse as the others', and neither it nor the phonons' meshes were tested.", "lab_check": "Our Hall coefficients missed their lab check, which was fixed beforehand for equal paths. In 15 nonmagnetic compounds at room temperature, two of them silicides and none an aluminide, the main method's differed from the measured ones by a median 59%, with one sign wrong, and 5 of 14 elements' signs were wrong too. For equal times the compounds' differed by 57%, with no sign wrong. With the phonons' own scattering they differed by 39%, with no sign wrong, in the 14 that gave a value. Most of the measurements are of films or were read off figures, and three doubtful ones were left out. Other studies of three of our worst misses, which we looked for only afterwards, differ from those used by up to tenfold and lie nearer to ours, so these figures may overstate our errors up to twofold.", "doubts": ["Some of these results are doubtful; see the notes after them."], "with_the_phonons'_scattering": "Its phonons weren't calculated, so its stability is unchecked too.", "Hall_coefficient_at_295_K_for_assumed_scattering_1e-10_m3_C": {"r²SCAN": {"equal_mean_free_paths": {"field along a": -9.0, "field along c": -20.0, "mean": -12.7}, "equal_relaxation_times": {"field along a": -7.83, "field along c": -3.01, "mean": -6.22}}, "PBEsol": {"equal_mean_free_paths": {"field along a": -9.17, "field along c": -16.7, "mean": -11.7}, "equal_relaxation_times": {"field along a": -8.06, "field along c": -1.45, "mean": -5.86}}, "LAK": {"equal_mean_free_paths": {"field along a": -8.63, "field along c": -20.7, "mean": -12.7}, "equal_relaxation_times": {"field along a": -7.8, "field along c": -3.85, "mean": -6.48}}, "HSE06": {"equal_mean_free_paths": {"field along a": -9.18, "field along c": -24.2, "mean": -14.2}, "equal_relaxation_times": {"field along a": -9.77, "field along c": -4.69, "mean": -8.07}}, "r²SCAN with spin–orbit coupling": {"equal_mean_free_paths": {"field along a": -9.02, "field along c": -18.8, "mean": -12.3}, "equal_relaxation_times": {"field along a": -7.71, "field along c": -3.39, "mean": -6.27}}}, "its_mean_for_equal_paths": {"sign": "All 5 methods with a value have it negative, though they share that assumption.", "range_across_methods_1e-10_m3_C": 2.5, "as_percent_of_their_mean_size": 20.0}, "from_that_mean": {"r²SCAN": {"sign": "as of electrons", "Hall_density_1e22_per_cm3": 0.493, "Hall_density_per_atom": 0.0936, "Hall_mobility_for_each_nm_of_path_cm2_V_s": 3.59}, "PBEsol": {"sign": "as of electrons", "Hall_density_1e22_per_cm3": 0.534, "Hall_density_per_atom": 0.101, "Hall_mobility_for_each_nm_of_path_cm2_V_s": 3.34}, "LAK": {"sign": "as of electrons", "Hall_density_1e22_per_cm3": 0.493, "Hall_density_per_atom": 0.0936, "Hall_mobility_for_each_nm_of_path_cm2_V_s": 3.57}, "HSE06": {"sign": "as of electrons", "Hall_density_1e22_per_cm3": 0.44, "Hall_density_per_atom": 0.0836, "Hall_mobility_for_each_nm_of_path_cm2_V_s": 3.94}, "r²SCAN with spin–orbit coupling": {"sign": "as of electrons", "Hall_density_1e22_per_cm3": 0.508, "Hall_density_per_atom": 0.0965, "Hall_mobility_for_each_nm_of_path_cm2_V_s": 3.47}}, "by_band_in_r²SCAN_for_equal_paths": {"about": "The bands near the Fermi level, upwards in energy, but for those with next to no part. Two that a screw axis sticks together on a face of the zone count as one.", "bands": [{"percent_of_the_conductivity": 0.0, "part_of_the_mean_Hall_coefficient_1e-10_m3_C": 0.009}, {"percent_of_the_conductivity": 41.0, "part_of_the_mean_Hall_coefficient_1e-10_m3_C": -1.02}, {"percent_of_the_conductivity": 59.0, "part_of_the_mean_Hall_coefficient_1e-10_m3_C": -11.7}]}, "magnetoresistance": {"about": "The rise of the resistivity in a field, in % and to no finer than 0.001, for equal paths. It depends only on the field times the path. A mean is over fields and currents along x, y and z. These values have no lab check.", "transverse_mean": {"r²SCAN": {"100 T nm": 1.1, "1000 T nm": 48.0}, "PBEsol": {"100 T nm": 1.2, "1000 T nm": 48.0}, "LAK": {"100 T nm": 1.1, "1000 T nm": 47.0}, "HSE06": {"100 T nm": 1.0, "1000 T nm": 45.0}, "r²SCAN with spin–orbit coupling": {"100 T nm": 1.1, "1000 T nm": 48.0}}, "longitudinal_mean": {"r²SCAN": {"100 T nm": 0.67, "1000 T nm": 29.0}, "PBEsol": {"100 T nm": 0.69, "1000 T nm": 29.0}, "LAK": {"100 T nm": 0.65, "1000 T nm": 29.0}, "HSE06": {"100 T nm": 0.63, "1000 T nm": 29.0}, "r²SCAN with spin–orbit coupling": {"100 T nm": 0.69, "1000 T nm": 29.0}}, "in_r²SCAN_at_100_T_nm": {"field along x": {"current along x": 1.0, "current along y": 2.1, "current along z": 0.54}, "field along y": {"current along x": 2.1, "current along y": 0.99, "current along z": 0.54}, "field along z": {"current along x": 0.73, "current along y": 0.73, "current along z": 0.015}}}, "Fermi_surface": {"r²SCAN": {"rho_lambda_1e-16_ohm_m2": {"along a": 99.7, "along c": 15.4, "mean": 35.3}, "mean_speed_1e5_m_s": 2.77, "ballistic_conductance_1e15_S_m2": {"(0001)": 0.363, "(10-10)": 0.111, "(11-20)": 0.114, "(10-11)": 0.249}}, "PBEsol": {"rho_lambda_1e-16_ohm_m2": {"along a": 100.0, "along c": 15.2, "mean": 35.0}, "mean_speed_1e5_m_s": 2.6, "ballistic_conductance_1e15_S_m2": {"(0001)": 0.367, "(10-10)": 0.111, "(11-20)": 0.113, "(10-11)": 0.252}}, "LAK": {"rho_lambda_1e-16_ohm_m2": {"along a": 99.4, "along c": 15.5, "mean": 35.4}, "mean_speed_1e5_m_s": 2.79, "ballistic_conductance_1e15_S_m2": {"(0001)": 0.36, "(10-10)": 0.111, "(11-20)": 0.114, "(10-11)": 0.248}}, "HSE06": {"rho_lambda_1e-16_ohm_m2": {"along a": 102.0, "along c": 15.7, "mean": 36.0}, "mean_speed_1e5_m_s": 3.22, "ballistic_conductance_1e15_S_m2": {"(0001)": 0.355, "(10-10)": 0.108, "(11-20)": 0.111, "(10-11)": 0.244}}, "r²SCAN with spin–orbit coupling": {"rho_lambda_1e-16_ohm_m2": {"along a": 99.6, "along c": 15.5, "mean": 35.4}, "mean_speed_1e5_m_s": 2.75, "ballistic_conductance_1e15_S_m2": {"(0001)": 0.361, "(10-10)": 0.112, "(11-20)": 0.114, "(10-11)": 0.248}}}, "at_0_K": {"Hall_coefficient_1e-10_m3_C": {"r²SCAN": {"equal_mean_free_paths": {"field along a": -9.91, "field along c": -34.1, "mean": -18.0}, "equal_relaxation_times": {"field along a": -7.61, "field along c": -4.95, "mean": -6.72}}}, "largest_change_of_a_component_with_finer_meshes_and_sheets_in_r²SCAN": {"equal_mean_free_paths": {"1e-10_m3_C": 0.22, "percent_of_the_largest_component": 0.6}, "equal_relaxation_times": {"1e-10_m3_C": 0.076, "percent_of_the_largest_component": 1.0}}}, "copper_calculated_likewise": {"Hall_coefficient_at_295_K_1e-10_m3_C": {"with_the_phonons'_scattering": {"r²SCAN": -0.399, "PBEsol": -0.389, "RPBE": -0.477}, "equal_mean_free_paths": {"r²SCAN": -0.357, "PBEsol": -0.358, "LAK": -0.35, "HSE06": -0.375}, "equal_relaxation_times": {"r²SCAN": -0.452, "PBEsol": -0.453, "LAK": -0.444, "HSE06": -0.472}}, "transverse_magnetoresistance_at_100_T_nm_percent": {"r²SCAN": 0.027, "PBEsol": 0.027, "LAK": 0.027, "HSE06": 0.028}}, "structure_in_r²SCAN": {"conventional_cell": {"lengths_A": [7.3532, 7.3532, 7.2995], "angles_deg": [90.0, 90.0, 120.0]}, "primitive_vectors_A": [[7.3532, 0.0, 0.0], [-3.6766, 6.3681, 0.0], [0.0, 0.0, 7.2995]], "fractional_sites": [["Zr", 0.0166, 0.4059, 0.25], ["Zr", 0.5941, 0.6108, 0.25], ["Zr", 0.3892, 0.9834, 0.25], ["Zr", 0.4059, 0.0166, 0.75], ["Zr", 0.6108, 0.5941, 0.75], ["Zr", 0.9834, 0.3892, 0.75], ["Rh", 0.0, 0.0, 0.25], ["Rh", 0.0, 0.0, 0.75], ["Rh", 0.3333, 0.6667, 0.5363], ["Rh", 0.3333, 0.6667, 0.9637], ["Rh", 0.6667, 0.3333, 0.4637], ["Rh", 0.6667, 0.3333, 0.0363], ["Sn", 0.7305, 0.0, 0.0], ["Sn", 0.0, 0.7305, 0.0], ["Sn", 0.2695, 0.2695, 0.0], ["Sn", 0.7305, 0.0, 0.5], ["Sn", 0.0, 0.7305, 0.5], ["Sn", 0.2695, 0.2695, 0.5]]}, "notes_on_the_results": {"doubts": ["In HSE06 the program warned of a possible lower state, with a gap or unpaired spins, though true metals can get that warning too. None was searched for.", "In r²SCAN its ρλ differs 6.5-fold between directions, so a polycrystal's Hall coefficient can lie far from this mean."]}, "run_times": ["r²SCAN relaxation of the crystal, with a search for lower electronic states, in our DFT code (18 atoms): 362 s on 32 vCPUs (Intel Xeon).", "r²SCAN Fermi sheets at 295 K, with their orbits in a magnetic field, in our DFT code (18 atoms): 131 s on 16 vCPUs (Intel Xeon).", "r²SCAN Fermi sheets at 0 K, with their orbits in a magnetic field, in our DFT code, 2 runs (18 atoms): 44 to 63 s each on 16 vCPUs (AMD EPYC, Intel Xeon).", "PBEsol Fermi sheets at 295 K, with their orbits in a magnetic field, in our DFT code (18 atoms): 196 s on 16 vCPUs (Intel Xeon).", "LAK Fermi sheets at 295 K, with their orbits in a magnetic field, in our DFT code (18 atoms): 113 s on 16 vCPUs (Intel Xeon).", "HSE06 Fermi sheets at 295 K, with their orbits in a magnetic field, in our DFT code (18 atoms): 469 s on 16 vCPUs (AMD EPYC 9755).", "r²SCAN with spin–orbit coupling Fermi sheets at 295 K, with their orbits in a magnetic field, in our DFT code (18 atoms): 477 s on 16 vCPUs (AMD EPYC)."]}